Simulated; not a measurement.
{"formula": "Cu(O2)(SeO3)", "space_group": "P2_12_12_1", "property": "effective masses", "method": {"name": "r²SCAN without spin–orbit coupling or phonons, as the bare bands' conductivity masses, averaged over each edge's carriers at 300 K", "program": "The DFT code and BoltzTraP2 26.3.1"}, "notes": ["A carrier's mass is the harmonic mean over directions.", "The distance to the next band is the least at one k-point, among the states within 0.1 eV of the edge.", "The moments are held in their order, which a real crystal may have lost at 300 K. Another order, even of nearly the same energy, can halve or double a heavy mass.", "Coordinates of k are in the reciprocal axes of the conventional cell.", "The remaining notes are on the crystal's structure and ground state.", "r²SCAN can choose the wrong magnetic order, or give one to a crystal that really has none."], "caution": "Some of these results are doubtful; see the notes after them.", "structure": {"cell": {"a": 5.232, "b": 7.268, "c": 10.704}, "sites": [["Cu", "4a", 0.2571, 0.0343, 0.4028], ["Se", "4a", 0.0924, 0.1852, 0.1383], ["O", "4a", 0.0202, 0.0938, 0.2815], ["O", "4a", 0.0608, 0.7218, 0.9042], ["O", "4a", 0.0805, 0.6098, 0.8194], ["O", "4a", 0.0643, 0.9881, 0.0514], ["O", "4a", 0.2001, 0.7774, 0.3968]], "relaxed_in": "r²SCAN", "starting_structure": "a calculated one from the Alexandria database"}, "values": {"electron_mass_mₑ": 7.5, "electron_masses_by_direction_mₑ": {"along c": 3.5, "along b": 12, "along a": 31}, "electron_density_of_states_mass_mₑ": 9.7, "effective_density_of_conduction_states_at_300_K_per_cm3": 7.6e+20, "conduction_bottom_at": "zone-boundary point k = (0, 0.5, 0)", "distance_to_the_next_conduction_band_of_its_spin_eV": 0.0, "hole_mass_mₑ": 7.3, "hole_masses_by_direction_mₑ": {"along b": 4.7, "along c": 7.3, "along a": 18}, "hole_density_of_states_mass_mₑ": 13, "effective_density_of_valence_states_at_300_K_per_cm3": 1.2e+21, "valence_top_at": "near k = (0.27, 0.33, 0)", "distance_to_the_next_valence_band_of_its_spin_eV": 0.0}, "ground_state": {"method": "r²SCAN", "program": "dft", "energy_above_hull_meV_per_atom": 123, "magnetic_order": "antiferromagnetic"}, "notes_on_the_results": {"notes": ["HSE06 puts the valence top at zone-boundary point k = (0.5, 0, 0.5), so the holes' masses may differ from these.", "The gap of these bands, 1.21 eV, is well under HSE06's, 2.36, but HSE06 can overstate the gaps of such compounds, so either may be the nearer.", "The remaining notes are on the crystal's structure and ground state.", "Another structure of this formula, one from the Materials Project in space group P2_1/c, lies 39 meV per atom below the crystal.", "Without a U, the gap in r²SCAN of a compound with moments on an open d shell can be several times too narrow."], "on_the_method": {"known_error": "We have no test on magnets or on bands as narrow as its electrons' and holes', whose masses depend strongly on the functional, and whose real carriers often hop as small polarons."}}, "run_times": {"this_property": ["r²SCAN single point with band energies, 6 runs (28 atoms, 108 k-points, spin-polarised): from 44 s (bands at 1 k-point) to 3.9 min (bands at 320 k-points) on 16 vCPUs (AMD EPYC), summing to 15 min.", "BoltzTraP2, band interpolation and Boltzmann transport (28 atoms, 20 bands, 552 irreducible k-points): 8 s on 4 vCPUs (AMD EPYC).", "Together these used 4.0 vCPU-hours."]}}